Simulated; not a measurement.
{"formula": "DyOF", "space_group": "R-3m", "property": "phonon spectrum", "method": {"name": "harmonic phonons by finite displacements in r²SCAN", "program": "Our DFT code for the forces and phonopy 4.13 for the interpolation, with our own scripts for the force constants and sums", "known_error": "In our tests of r²SCAN on insulators without moments, the highest optical frequency at Γ, without any longitudinal shift, was typically 1.3% from the measured one (91 crystals) and the entropy at 298 K 1.2% (62), with nine in ten within about 6 and 4%, but one soft polar mode was 30% too low."}, "notes": ["The force constants are from frozen waves at 8 distinct wavevectors, on a superlattice that is at least 15 Å across.", "The LO–TO splitting is from Born charges and ε∞ found by perturbation theory in our DFT code with r²SCAN.", "The optical frequencies at Γ are without the shift of the longitudinal modes.", "The sums over the modes are given whether or not the crystal survives to each temperature, and leave out anharmonicity and thermal expansion.", "The sums also lack the part of the 4f electrons that are held in the core.", "An instability between the calculated wavevectors could be missed, as could a weak one to a uniform strain.", "The Debye temperature is that of a Debye spectrum with the same mean frequency, and can lie far from the usual one, which rests on the sound waves.", "The dispersion's lines are in the reciprocal axes of the conventional cell, and run from Γ up to the wave that doubles the primitive cell. A point with * is interpolated, which is least sure for the lowest branches, and can make a real mode imaginary. At ζ = 0 the longitudinal modes have their shift for that direction.", "Wavevectors q are in the reciprocal axes of the conventional cell.", "Our tests of these vibrations against measurement had no crystal with a partly filled 4f shell in the core.", "The remaining notes are on the crystal's structure and ground state.", "Dy is calculated as trivalent, with its 4f electrons held in the core, so their moment and levels are left out. Its PAW file is pslibrary's, regenerated with an added f projector that was set by agreement with VASP.", "The gap in r²SCAN is usually too narrow, but the 4f levels that are left out, above all Pr's and Tb's, can really lie inside a wide gap, and make the real one narrower still."], "values": {"has_imaginary_modes": false, "highest_frequency_cm-1": 584, "optical_frequencies_at_gamma_cm-1": [104, 104, 187, 222, 222, 237, 309, 309, 351, 425, 425, 476, 476, 483, 490], "highest_longitudinal_frequency_at_gamma_cm-1": 584, "frequencies_at_zone_boundary_cm-1": {"q = (0, 0, 3/2)": [60, 60, 94, 94, 111, 152, 226, 226, 301, 301, 352, 403, 430, 430, 474, 474, 479, 566], "q = (0, 1/2, 1)": [95, 101, 123, 127, 147, 192, 214, 222, 237, 320, 339, 353, 371, 405, 420, 475, 537, 576], "q = (1/2, 0, 1/2)": [97, 124, 134, 136, 182, 186, 213, 219, 249, 294, 301, 324, 381, 409, 440, 474, 538, 577]}, "dispersion_cm-1": {"(ζ, 0, 0)": {"ζ = 0": [0, 0, 0, 104, 104, 187, 222, 237, 309, 309, 311, 351, 425, 476, 476, 483, 490, 584], "ζ = 3/8*": [89, 102, 122, 149, 163, 175, 202, 221, 246, 303, 319, 345, 388, 399, 446, 476, 544, 574], "ζ = 3/4": [72, 80, 112, 120, 167, 176, 215, 216, 230, 324, 325, 338, 399, 427, 453, 477, 537, 582], "ζ = 9/8*": [59, 63, 93, 101, 125, 169, 223, 226, 282, 304, 335, 362, 425, 446, 463, 473, 519, 566], "ζ = 3/2": [95, 101, 123, 127, 147, 192, 214, 222, 237, 320, 339, 353, 371, 405, 420, 475, 537, 576]}, "(ζ, ζ, 0)": {"ζ = 0": [0, 0, 0, 104, 104, 187, 222, 237, 309, 309, 311, 351, 425, 476, 476, 483, 490, 584], "ζ = 1/6*": [77, 83, 119, 142, 163, 169, 210, 218, 229, 309, 324, 365, 398, 402, 454, 479, 550, 568], "ζ = 1/4": [99, 120, 127, 168, 175, 178, 184, 192, 230, 324, 326, 349, 374, 384, 433, 489, 556, 557], "ζ = 1/3*": [111, 116, 144, 166, 178, 181, 182, 220, 224, 311, 312, 332, 377, 394, 418, 496, 554, 556], "ζ = 1/2": [95, 101, 123, 127, 147, 192, 214, 222, 237, 320, 339, 353, 371, 405, 420, 475, 537, 576]}, "(0, 0, ζ)": {"ζ = 0": [0, 0, 0, 104, 104, 187, 222, 222, 309, 309, 351, 397, 425, 425, 476, 476, 483, 567], "ζ = 3/8*": [21, 21, 37, 103, 103, 183, 222, 222, 308, 308, 351, 398, 426, 426, 476, 476, 483, 567], "ζ = 3/4*": [40, 40, 70, 100, 100, 173, 224, 224, 305, 305, 351, 400, 428, 428, 475, 475, 482, 567], "ζ = 9/8*": [54, 54, 96, 96, 98, 160, 226, 226, 302, 302, 352, 402, 429, 429, 474, 474, 480, 566], "ζ = 3/2": [60, 60, 94, 94, 111, 152, 226, 226, 301, 301, 352, 403, 430, 430, 474, 474, 479, 566]}}, "density_of_states": {"bin_width_cm-1": 40, "percent_of_modes": [0, 3, 12, 9, 11, 12, 3, 8, 8, 6, 8, 7, 2, 6, 5]}, "mean_frequency_cm-1": 292, "mean_frequency_by_element_cm-1": {"Dy": 145, "O": 442, "F": 289}, "debye_temperature_of_the_mean_frequency_K": 561, "widest_gap_cm-1": 0, "zero_point_energy_meV_per_atom": 54.3, "vibrational_free_energy_meV_per_atom": {"50 K": 54, "100 K": 52, "200 K": 41, "298 K": 22, "600 K": -76, "1000 K": -262}, "vibrational_entropy_J_per_K_mol_atoms": {"50 K": 1.5, "100 K": 5.8, "200 K": 15.1, "298 K": 22.7, "600 K": 38.4, "1000 K": 50.7}, "isochoric_heat_capacity_J_per_K_mol_atoms": {"50 K": 3.5, "100 K": 9.5, "200 K": 17.2, "298 K": 20.7, "600 K": 23.7, "1000 K": 24.5}, "isochoric_specific_heat_at_298_K_J_per_g_K": 0.314, "mean_on_site_force_constant_N_per_m": {"Dy": 246, "O": 195, "F": 102}, "rms_displacement_along_one_axis_at_298_K_Å": {"Dy": 0.062, "O": 0.072, "F": 0.086}, "rms_displacement_along_one_axis_at_0_K_Å": {"Dy": 0.029, "O": 0.052, "F": 0.058}, "rms_displacement_by_axis_at_298_K_Å": {"Dy": {"c": 0.062, "perpendicular to c": 0.061}, "O": {"c": 0.074, "perpendicular to c": 0.071}, "F": {"c": 0.083, "perpendicular to c": 0.088}}}, "structure": {"cell": {"a": 3.789, "c": 18.845}, "sites": [["Dy", "6c", 0, 0, 0.2417], ["O", "6c", 0, 0, 0.1213], ["F", "6c", 0, 0, 0.3696]], "relaxed_in": "r²SCAN", "starting_structure": "a calculated one from the Materials Project"}, "ground_state": {"method": "r²SCAN", "program": "our DFT code", "energy_above_hull_meV_per_atom": 0, "magnetic_order_without_4f_moments": "none"}, "notes_on_the_results": {"notes": ["The zone's boundary is listed only where a wave doubles the cell. The softest mode there has 92% of its kinetic energy on Dy, and moves the atoms mostly perpendicular to c. Dy moves furthest.", "The spectrum has no gap wider than 6 cm⁻¹."]}, "run_times": {"this_property": ["Our DFT code, r²SCAN single point, 22 runs: from 11 s (6 atoms, 256 k-points) to 32 s (12 atoms, 128 k-points) on 4 vCPUs (AMD EPYC), summing to 8.9 min.", "Our DFT code, r²SCAN single point, 22 runs (24 atoms, 64 k-points): 13 to 21 s each on 16 vCPUs (AMD EPYC), summing to 6.2 min.", "Our DFT code, r²SCAN DFPT permittivity and Born charges with their ground state (6 atoms, 108 k-points): 25 s on 4 vCPUs (AMD EPYC).", "phonopy, phonon spectrum and thermal properties from given force constants (6 atoms): 2 s on 4 vCPUs (Intel Xeon).", "phonopy, phonon density of states from given force constants (6 atoms): 2 s on 4 vCPUs (Intel Xeon).", "phonopy, phonon dispersion from given force constants (6 atoms): 1 s on 4 vCPUs (Intel Xeon).", "Together these used 2.3 vCPU-hours."]}}